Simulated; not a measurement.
{"series": "dissociative adsorption, as the crystal changes (reaction: GaCl₃(g) → GaCl₂* + Cl*; face: (111)-2×2 with adatoms; cover of the other sites: none; site: an adatom and the nearest rest atom)", "what_changes": "the crystal", "about": "These values are gathered from the members' own records, and the series may have further members that aren't given here. A pair of members is compared in the methods that have both. The methods disagree on it if two put it in opposite orders, each by more than any stated margin, and it's otherwise too close to tell if one is within that margin. Signs are counted likewise. A percentage is null where the mean size is within the margin. Agreement between methods doesn't show that they're right.", "quantities": [{"quantity": "the adsorption energy, in eV", "methods_and_checks": ["Plane-wave PAW DFT on slabs in the DFT code, with no zero-point terms. A learned potential proposed the structures, r²SCAN+rVV10 converged them, and any other method is a single point on those. This sort of step missed our check against measurements. Against 3 measured activation energies of hydrides' and HCl's sticking on Si(001) and Ge(001), with zero-point terms added and the lowest of our mechanisms for each, r²SCAN+rVV10 was off by 0.33 eV on average (98% of their mean size), and too low in each. On the same structures the error was 0.26 eV (77%) in HSE06-D3(BJ), 0.21 eV (62%) in rev-vdW-DF2, 0.19 eV (57%) in RPBE. An apparent activation energy of sticking is only a rough measure of the saddle's energy from the gas. RPBE has no dispersion term, so can put a state that dispersion binds, as it does a large adsorbed molecule, far too high. The methods' agreement is therefore also counted without it."], "members": [{"member": "Ge, at an adatom and the nearest rest atom (bare Ge and bare Ge)", "r²SCAN+rVV10": -1.83, "HSE06-D3(BJ)": -2.02, "rev-vdW-DF2": -1.62, "RPBE": -0.81}, {"member": "Si, at an adatom and the nearest rest atom (bare Si and bare Si)", "r²SCAN+rVV10": -2.19, "HSE06-D3(BJ)": -2.37, "rev-vdW-DF2": -2.09, "RPBE": -1.23}], "agreement": {"margin": 0.03, "all methods but RPBE": {"on_each_member's_sign": {"agree": 2, "disagree": 0}, "on_each_pair's_order": {"agree": 1, "disagree": 0}}, "all methods": {"on_each_member's_sign": {"agree": 2, "disagree": 0}, "on_each_pair's_order": {"agree": 1, "disagree": 0}}, "HSE06-D3(BJ) against r²SCAN+rVV10": {"on_each_member's_sign": {"agree": 2, "disagree": 0}, "on_each_pair's_order": {"agree": 1, "disagree": 0}, "mean_difference": -0.185, "mean_absolute_difference_as_percent_of_the_mean_size": 9.2, "mean_absolute_difference_in_changes_between_members_as_percent_of_their_mean_size": 2.8}, "rev-vdW-DF2 against r²SCAN+rVV10": {"on_each_member's_sign": {"agree": 2, "disagree": 0}, "on_each_pair's_order": {"agree": 1, "disagree": 0}, "mean_difference": 0.155, "mean_absolute_difference_as_percent_of_the_mean_size": 7.7, "mean_absolute_difference_in_changes_between_members_as_percent_of_their_mean_size": 30.6}, "RPBE against r²SCAN+rVV10": {"on_each_member's_sign": {"agree": 2, "disagree": 0}, "on_each_pair's_order": {"agree": 1, "disagree": 0}, "mean_difference": 0.99, "mean_absolute_difference_as_percent_of_the_mean_size": 49.3, "mean_absolute_difference_in_changes_between_members_as_percent_of_their_mean_size": 16.7}}}, {"quantity": "the reaction energy, in eV", "methods_and_checks": ["Plane-wave PAW DFT on slabs in the DFT code, with no zero-point terms. A learned potential proposed the structures, r²SCAN+rVV10 converged them, and any other method is a single point on those. This sort of step missed our check against measurements. Against 3 measured activation energies of hydrides' and HCl's sticking on Si(001) and Ge(001), with zero-point terms added and the lowest of our mechanisms for each, r²SCAN+rVV10 was off by 0.33 eV on average (98% of their mean size), and too low in each. On the same structures the error was 0.26 eV (77%) in HSE06-D3(BJ), 0.21 eV (62%) in rev-vdW-DF2, 0.19 eV (57%) in RPBE. An apparent activation energy of sticking is only a rough measure of the saddle's energy from the gas. RPBE has no dispersion term, so can put a state that dispersion binds, as it does a large adsorbed molecule, far too high. The methods' agreement is therefore also counted without it."], "members": [{"member": "Ge, at an adatom and the nearest rest atom (bare Ge and bare Ge)", "r²SCAN+rVV10": -1.48, "HSE06-D3(BJ)": -1.75, "rev-vdW-DF2": -1.27, "RPBE": -0.72}, {"member": "Si, at an adatom and the nearest rest atom (bare Si and bare Si)", "r²SCAN+rVV10": -2.53, "HSE06-D3(BJ)": -2.82, "rev-vdW-DF2": -2.37, "RPBE": -1.76}], "agreement": {"margin": 0.03, "all methods but RPBE": {"on_each_member's_sign": {"agree": 2, "disagree": 0}, "on_each_pair's_order": {"agree": 1, "disagree": 0}}, "all methods": {"on_each_member's_sign": {"agree": 2, "disagree": 0}, "on_each_pair's_order": {"agree": 1, "disagree": 0}}, "HSE06-D3(BJ) against r²SCAN+rVV10": {"on_each_member's_sign": {"agree": 2, "disagree": 0}, "on_each_pair's_order": {"agree": 1, "disagree": 0}, "mean_difference": -0.28, "mean_absolute_difference_as_percent_of_the_mean_size": 14.0, "mean_absolute_difference_in_changes_between_members_as_percent_of_their_mean_size": 1.9}, "rev-vdW-DF2 against r²SCAN+rVV10": {"on_each_member's_sign": {"agree": 2, "disagree": 0}, "on_each_pair's_order": {"agree": 1, "disagree": 0}, "mean_difference": 0.185, "mean_absolute_difference_as_percent_of_the_mean_size": 9.2, "mean_absolute_difference_in_changes_between_members_as_percent_of_their_mean_size": 4.8}, "RPBE against r²SCAN+rVV10": {"on_each_member's_sign": {"agree": 2, "disagree": 0}, "on_each_pair's_order": {"agree": 1, "disagree": 0}, "mean_difference": 0.765, "mean_absolute_difference_as_percent_of_the_mean_size": 38.2, "mean_absolute_difference_in_changes_between_members_as_percent_of_their_mean_size": 1.0}}}]}